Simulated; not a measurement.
{"formula": "RbMnCl3·2H2O", "space_group": "P-1", "property": "surface energy and band edges", "of": {"face": "(0 2 1)", "termination": "ClH, with RbMnClH2O2 at 0.25 Å beneath it as cut"}, "method": {"name": "r²SCAN+U (U = 1.7 eV on Mn) on a slab, with HSE06 for the band edges that are marked so", "program": "dft", "known_error": "Magnets with a gap are untested, and on ten faces of other crystals ionisation energies were on average 0.8 eV too low in r²SCAN and 0.4 eV off in HSE06, and up to 1.7 and 1.1 too low. No slab in those tests had a U."}, "notes": ["The slab was started in the crystal's magnetic order, and no other was tried at the face.", "The moments are sizes, for each element's outermost atoms, however deep those lie. Each is within a sphere whose radius is about 0.4 of its atom's shortest bond, so a change in that bond at the face changes the value by that alone.", "With a U, the d or f electrons at a face may have several states, and no other was sought.", "The slab is bare and stoichiometric. A learned potential (PET-OMat) chose its cut and starting positions, from which r²SCAN+U relaxed it, with its middle held. A reconstruction may have been missed.", "The remaining notes are on the crystal's structure and ground state.", "In our tests on five chlorides and bromides, the gap in r²SCAN with a U was up to 1.5 eV too narrow.", "r²SCAN+U can choose the wrong magnetic order, or give one to a crystal that really has none."], "structure": {"cell": {"a": 6.579, "b": 7.024, "c": 8.997, "alpha": 91.91, "beta": 108.27, "gamma": 113.06}, "sites": [["Rb", "2i", 0.24, 0.0642, 0.3291], ["Mn", "2i", 0.4989, 0.3309, 0.8308], ["O", "2i", 0.2487, 0.7523, 0.999], ["O", "2i", 0.2439, 0.4251, 0.6701], ["H", "2i", 0.0866, 0.7164, 0.9907], ["H", "2i", 0.1239, 0.4544, 0.694], ["H", "2i", 0.2491, 0.4735, 0.5704], ["H", "2i", 0.2687, 0.8158, 0.9065], ["Cl", "2i", 0.2601, 0.5801, 0.3465], ["Cl", "2i", 0.2545, 0.2816, 0.0085], ["Cl", "2i", 0.2728, 0.9533, 0.693]], "relaxed_in": "r²SCAN+U (U = 1.7 eV on Mn)", "starting_structure": "a measured one from the Crystallography Open Database", "slab": {"atoms": 264, "thickness_A": 16.9, "surface_cell": {"a": 13.16, "b": 19.53, "gamma": 81.5}}}, "values": {"surface_energy_J_per_m2": 0.16, "ionisation_energy_eV": 6.31, "electron_affinity_eV": 1.72, "ionisation_energy_hse06_eV": 6.85, "electron_affinity_hse06_eV": 1.55, "gap_at_face_eV": 4.59, "tensile_surface_stress_averaged_over_directions_N_per_m": 0.4, "outer_atoms_move_out_from_slab_middle_A": {"H": {"least": -0.04, "greatest": 0.2}, "Cl": 0.0}, "moment_within_spheres_of_topmost_atoms_μB": {"Mn": 4.21}, "their_moment_within_spheres_in_the_crystal_μB": {"Mn": 4.25}}, "ground_state": {"method": "r²SCAN+U", "program": "dft", "energy_above_hull_meV_per_atom": 0, "magnetic_order": "antiferromagnetic"}, "notes_on_the_results": {"notes": ["The cut breaks 6.3 Rb–Cl (3.46 to 3.58 Å) and 3.1 Mn–Cl (2.51 to 2.63 Å) bonds per nm², besides 3.1 Rb–O (3.66 Å) contacts, for the two new faces together.", "Another cut of this face gives 0.16 J/m²."]}, "run_times": {"this_property": ["The learned potential PET-OMat, first guess at the structure, which DFT may not use (44 atoms): 12 s on 4 vCPUs (AMD EPYC).", "The learned potential PET-OMat, screening and relaxations of candidate slabs, 5 runs: from 12 s (at most 96 atoms) to 27 min (at most 200 atoms, 10 faces) on 16 vCPUs (AMD EPYC), summing to 47 min.", "r²SCAN+U relaxation in a fixed cell, 8 runs (spin-polarised, cell with vacuum): from 2.3 min (88 atoms, 6 k-points, 7 steps) to 7.4 min (264 atoms, 2 k-points, 7 steps) on 16 vCPUs (AMD EPYC), summing to 37 min.", "r²SCAN+U single point, 15 runs (spin-polarised): from 15 s (44 atoms, 18 k-points) to 6.8 min (264 atoms, 4 k-points, cell with vacuum) on 16 vCPUs (AMD EPYC), summing to 32 min.", "r²SCAN+U single point with band energies, 6 runs (spin-polarised): from 13 s (44 atoms, 12 k-points, bands at 1 k-point) to 13 min (264 atoms, 4 k-points, bands at 10 k-points, cell with vacuum) on 16 vCPUs (AMD EPYC), summing to 38 min.", "HSE06 single point with band energies (44 atoms, 12 k-points, bands at 4 k-points, spin-polarised): 71 s on 32 vCPUs (AMD EPYC).", "HSE06 single point, 4 runs (spin-polarised, cell with vacuum): from 2.0 min (88 atoms, 2 k-points) to 6.3 min (176 atoms, 1 k-point) on 16 vCPUs (AMD EPYC), summing to 17 min.", "Together these used 47 vCPU-hours.", "These runs were for 4 cuts of its faces together."]}}